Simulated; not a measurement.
{"formula": "CaHf7O15", "space_group": "P-1", "property": "Bader charges", "method": {"name": "r²SCAN, with Bader's analysis of the density", "program": "our DFT code", "known_error": "In our tests on over 100 crystals, our DFT code's and VASP's mean charges of an element differed by 0.01 e in the median, and by about 0.3 e at most, in perchlorates, where our DFT code's match a calculation with all the electrons."}, "notes": ["Sites are numbered by element in the order of the structure's list, and are given only where an element's atoms differ by 0.05 e or more.", "A Bader charge is not an oxidation state: in a salt it's usually smaller, and in an alloy it also counts how the atoms share the space.", "Our own script averages the atoms' charges, and gives any maximum of the density on a bond between two like atoms of a non-metal or metalloid to those atoms.", "The values leave out spin–orbit coupling.", "The remaining notes are on the crystal's structure and ground state.", "The gap in r²SCAN is typically 20 to 30% too narrow, by our tests."], "values": {"mean_charges_e": {"Ca": 1.61, "Hf": 2.72, "O": -1.38}, "charges_of_unlike_sites_e": {"O1": -1.39, "O2": -1.4, "O3": -1.38, "O4": -1.39, "O5": -1.36, "O6": -1.37, "O7": -1.36, "O8": -1.37, "O9": -1.42, "O10": -1.38, "O11": -1.36, "O12": -1.38, "O13": -1.35, "O14": -1.39, "O15": -1.39}, "mean_basin_volumes_Å3": {"Ca": 11.2, "Hf": 10.0, "O": 12.7}}, "structure": {"cell": {"a": 7.09, "b": 7.469, "c": 10.26, "alpha": 92.96, "beta": 90.2, "gamma": 90.66}, "sites": [["Ca", "2i", 0.005, 0.2736, 0.2438], ["Hf", "2i", 0.0063, 0.234, 0.7395], ["Hf", "2i", 0.242, 0.0217, 0.99], ["Hf", "2i", 0.2412, 0.0274, 0.4768], ["Hf", "2i", 0.2528, 0.4813, 0.512], ["Hf", "2i", 0.2544, 0.4807, 0.9893], ["Hf", "2i", 0.4844, 0.2359, 0.7352], ["Hf", "2i", 0.4976, 0.7743, 0.7615], ["O", "2i", 0.027, 0.9718, 0.1184], ["O", "2i", 0.0341, 0.555, 0.1181], ["O", "2i", 0.0354, 0.9691, 0.6149], ["O", "2i", 0.0434, 0.5587, 0.3884], ["O", "2i", 0.24, 0.2495, 0.6201], ["O", "2i", 0.2478, 0.2385, 0.8635], ["O", "2i", 0.253, 0.8481, 0.3169], ["O", "2i", 0.2729, 0.2596, 0.1066], ["O", "2i", 0.2727, 0.7503, 0.9205], ["O", "2i", 0.2794, 0.2542, 0.3706], ["O", "2i", 0.2802, 0.6515, 0.6679], ["O", "2i", 0.4476, 0.9718, 0.6222], ["O", "2i", 0.4567, 0.5958, 0.4069], ["O", "2i", 0.4725, 0.5493, 0.1257], ["O", "2i", 0.4797, 0.9806, 0.126]], "relaxed_in": "r²SCAN", "starting_structure": "a calculated one from the Open Quantum Materials Database"}, "ground_state": {"method": "r²SCAN", "program": "our DFT code", "energy_above_hull_meV_per_atom": 64, "magnetic_order": "none"}, "run_times": {"this_property": ["Our DFT code, r²SCAN single point with Bader charges (46 atoms, 72 k-points): 91 s on 16 vCPUs (Intel Xeon)."]}}